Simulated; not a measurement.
{"formula": "SrFeF5", "space_group": "Cm", "property": "altermagnetism and spin splitting", "method": {"name": "r²SCAN+U (U = 2.5 eV on Fe)", "program": "dft", "known_error": "Its classing of a given order agreed with a second analysis for all 137 antiferromagnets in our tests, so it is as sure as the calculated order and structure."}, "notes": ["The remaining notes are on the crystal's structure and ground state.", "In our tests on five chlorides and bromides, the gap in r²SCAN with a U was up to 1.5 eV too narrow. We have tested no fluoride, whose gap may be several eV too narrow.", "r²SCAN+U can choose the wrong magnetic order, or give one to a crystal that really has none."], "caution": "The crystal's structure or ground state is in some doubt; see the notes after the results.", "structure": {"cell": {"a": 9.572, "b": 3.983, "c": 5.457, "beta": 91.39}, "sites": [["Sr", "2a", 0, 0, 0], ["Fe", "2a", 0.3236, 0, 0.5345], ["F", "2a", 0.1569, 0, 0.3509], ["F", "2a", 0.2337, 0, 0.8425], ["F", "2a", 0.4315, 0, 0.2397], ["F", "2a", 0.4965, 0, 0.737], ["F", "2a", 0.8425, 0, 0.5499]], "relaxed_in": "r²SCAN+U (U = 2.5 eV on Fe)", "starting_structure": "a calculated one from the Open Quantum Materials Database"}, "values": {"is_altermagnet": false, "largest_spin_moment_within_a_sphere_μB": 4.02}, "ground_state": {"method": "r²SCAN+U", "program": "dft", "energy_above_hull_meV_per_atom": 51, "magnetic_order": "antiferromagnetic"}, "notes_on_the_results": {"notes": ["In the calculated order, spins are opposed in all of the Fe–Fe pairs at 3.98 Å and in half at 5.18 Å. The real crystal's pattern can be another.", "It isn't an altermagnet, since a translation takes one spin's atoms to the other's, which makes the two spins' bands the same at every k-point. None of the orders that were searched is one.", "The remaining notes are on the crystal's structure and ground state.", "The crystal's relaxation moved far from the starting structure.", "The crystal lies 51 meV per atom above another structure of this formula, a measured one (COD 1525539) in space group P2_1/c."]}}